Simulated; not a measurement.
{"formula": "SrMn2O4", "space_group": "Pmmn", "property": "a calculation that gave no result", "of": {"calculation": "magnetocrystalline anisotropy", "settings": {"functional": "r2SCAN", "self-consistent": false}}, "method": {"name": "magnetocrystalline anisotropy, for the crystal as relaxed in r²SCAN+U (U = 1.7 eV on Mn)", "program": "dft"}, "notes": ["The remaining notes are on the crystal's structure and ground state.", "In our tests on oxides, the gap in r²SCAN with a U missed measured ones by 0.5 eV on average, and was about as often too wide as too narrow.", "r²SCAN+U can choose the wrong magnetic order, or give one to a crystal that really has none."], "caution": "The crystal's structure or ground state is in some doubt; see the notes after the results.", "structure": {"origin_choice": 2, "cell": {"a": 5.649, "b": 11.562, "c": 5.702}, "sites": [["Sr", "2a", 0.25, 0.25, 0.1733], ["Sr", "2b", 0.25, 0.75, 0.3928], ["Mn", "4c", 0, 0, 0], ["Mn", "4e", 0.25, 0.0099, 0.5227], ["O", "4e", 0.25, 0.0941, 0.8715], ["O", "4e", 0.25, 0.5905, 0.1235], ["O", "8g", 0.0012, 0.5983, 0.6166]], "relaxed_in": "r²SCAN+U (U = 1.7 eV on Mn)", "starting_structure": "a guess, made by putting other elements into another crystal's structure, and relaxing or resizing it with learned potentials"}, "ground_state": {"method": "r²SCAN+U", "program": "dft", "energy_above_hull_meV_per_atom": 9, "magnetic_order": "antiferromagnetic"}, "notes_on_the_results": {"notes": ["The anisotropy is not settled, since the spins' response to spin–orbit coupling comes out unstable. An unstable response may be the method's fault, or the calculated collinear order may be no minimum.", "The remaining notes are on the crystal's structure and ground state.", "In its magnetic order, a distortion shifts atoms by up to 0.09 Å, which is averaged out in the structure that is given."]}, "run_times": {"this_calculation": ["r²SCAN single point with force-theorem magnetic anisotropy, stopped by an error, 3 runs (28 atoms, 24 k-points, spin-polarised): 1.9 to 2.7 min each on 16 vCPUs, summing to 6.9 min."]}}